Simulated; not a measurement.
{"material": "amorphous Al₄₄Y₂₃Hf₁₉Ti₁₄ oxide", "family": "amorphous high-κ oxides", "design": {"base": "Al", "second": "Hf", "second_percent": 19, "third": "Y", "third_percent": 23, "fourth": "Ti", "fourth_percent": 14, "nitrogen": 0}, "nominal_atomic_percent": {"Al": 16.51, "Hf": 7.13, "O": 62.48, "Ti": 5.25, "Y": 8.63}, "method": "The learned potential PET-MAD-S 1.6 cooled 6 melts of about 101 atoms (starting temperature 3200 to 4000 K) at 71 to 87 K/ps, with its pressure corrected to DFT's, to 45% of their starting temperature, and then to 300 K in a few ps. r²SCAN+rVV10 then relaxed each glass's atoms and volume at 0 K. Springs kept the hot anions from pairing. So fast a quench leaves more disorder than a real glass has, and the composition may really crystallise or unmix. VASP then calculated the cells in r²SCAN+rVV10 at one k-point, without spin. A learned potential proposes how the ions follow a strain or a field, and directions in which it slides are pinned. That can leave one cell's modulus a fifth too high. The moduli are Voigt's averages, an upper bound. Neighbours are counted within 1.32 times the cation's usual distance to its three nearest anions, and their means are over the cations. The mean bond length averages each kind of bond's median. The formation energy is from the elements' crystals and molecules, with no correction. The electrons' responses are plain r²SCAN's. The spectrum is of independent electrons on a finer mesh, with the empty bands raised by HSE06's shift. Tauc's line is fitted where α is 30,000 to 200,000 per cm, and no gap is given where it ends well below the cells' lowest transitions. The index is at 633 nm, from ε∞ in a finite field, with that spectrum's dispersion.", "check_against_measurements": {"summary": "Against measurements on dense films and bulk glasses of oxides and oxynitrides, this method's mean error, and its root-mean-square error in a change, were: density 1% low and 5% (45 cases); Young's modulus 18% low and 21% (29 cases); index 1% high and 3% (34 cases); dielectric constant κ 3% low and 37% (76 cases); Tauc gap 13% low and 23% (31 cases, and 1 with no value). Over amorphous materials of all sorts, they were 1% high and 2% for 50 bond lengths, and 1% high and 13% for 53 coordination numbers. No formation energy or thermal conductivity was compared.", "properties": {"density": {"bar": "met", "least_change_taken_as_resolved": "12%"}, "Young's modulus": {"bar": "missed, with an error in a change of 21% (23% among films), against a bar of 11% and 64% for predicting no change", "least_change_taken_as_resolved": "26%"}, "refractive index": {"bar": "missed, with an error in a change of 4.1% among films, against a bar of 3.5% and 19% for predicting no change", "least_change_taken_as_resolved": "7%"}, "dielectric constant κ": {"bar": "missed, with an error in a change of 37% (45% among films), against a bar of 15% and 90% for predicting no change", "least_change_taken_as_resolved": "57%"}, "Tauc gap": {"bar": "missed, with an error in a change of 23%, against a bar of 9% and 39% for predicting no change", "least_change_taken_as_resolved": "26%"}, "mean bond length": {"bar": "missed, with an error in a change of 2.7% among films, against a bar of 2% and 22% for predicting no change", "least_change_taken_as_resolved": "4%"}, "mean coordination number": {"bar": "missed, with an error in a change of 13% (15% among films), against a bar of 10% and 69% for predicting no change", "least_change_taken_as_resolved": "17%"}}}, "density_g_per_cm3": {"mean": 5.146, "standard_error": 0.068, "cells": 6}, "youngs_modulus_gpa": {"mean": 138.09, "standard_error": 5.238, "cells": 6}, "refractive_index": {"mean": 1.942, "standard_error": 0.013, "cells": 4}, "static_dielectric_constant": {"mean": 14.641, "standard_error": 0.84, "cells": 4}, "tauc_gap_ev": {"mean": 4.317, "standard_error": 0.111, "cells": 4}, "mean_coordination": {"mean": 5.524, "standard_error": 0.06, "cells": 6}, "mean_bond_length_angstrom": {"mean": 2.03, "standard_error": 0.005, "cells": 6}, "formation_energy_ev_per_atom": {"mean": -3.504, "standard_error": 0.006, "cells": 6}, "neighbours": {"Al": {"O": {"number": 4.54, "median_distance_angstrom": 1.802}}, "Hf": {"O": {"number": 6.279, "median_distance_angstrom": 2.105}}, "O": {"Al": {"number": 1.201, "median_distance_angstrom": 1.802}, "Hf": {"number": 0.714, "median_distance_angstrom": 2.105}, "Ti": {"number": 0.46, "median_distance_angstrom": 1.928}, "Y": {"number": 0.942, "median_distance_angstrom": 2.315}}, "Ti": {"O": {"number": 5.438, "median_distance_angstrom": 1.928}}, "Y": {"O": {"number": 6.846, "median_distance_angstrom": 2.315}}}, "spectrum": {"note": "Near and below the gap it includes the defect states that so fast a quench leaves.", "photon_energy_ev": [3.3, 3.8, 4.3, 4.8, 5.3, 5.8, 6.3, 6.8, 7.3], "epsilon_2": [0.0, 0.0, 0.0, 0.092, 0.492, 0.981, 1.369, 1.686, 2.127]}, "notes_on_the_results": {"remarks": ["HSE06's highest filled and lowest empty levels at Γ, which may be a defect's, lie 4.68, 4.41, 4.54, 4.63 eV apart in the cells. It puts the six levels on each side of the gap 1.29 eV further apart, on average, than r²SCAN does.", "Tauc's line is fitted to the cells' mean r²SCAN spectrum of independent electrons, raised by that much, where α is 30,000 to 200,000 cm⁻¹. α first reaches 10,000 cm⁻¹ at 4.80 eV and 100,000 cm⁻¹ at 5.60 eV.", "The cells' own indices are 1.918, 1.977, 1.935, 1.940, and those cells' mean density is 5.217 g/cm³."]}, "run_times": ["melt and quench on the learned potential PET-MAD-S 1.6 (with VASP's single points, to correct its pressure), 6 runs (99 to 104 atoms): 4,657 to 6,939 s each on 4 vCPUs (AMD EPYC).", "r²SCAN+rVV10 relaxation in VASP, 6 runs (99 to 104 atoms): 278 to 752 s each on 16 vCPUs (AMD EPYC).", "r²SCAN response to a field in VASP, 4 runs (99 to 104 atoms): 828 to 2,188 s each on 16 vCPUs (AMD EPYC, Intel Xeon).", "r²SCAN+rVV10 force constants in VASP, 4 runs (99 to 104 atoms): 755 to 1,021 s each on 16 vCPUs (AMD EPYC, Intel Xeon).", "r²SCAN+rVV10 elastic constants in VASP, 6 runs (99 to 104 atoms): 780 to 1,840 s each on 16 vCPUs (AMD EPYC, Intel Xeon).", "HSE06 levels in VASP, 4 runs (99 to 104 atoms): 173 to 310 s each on 16 vCPUs (Intel Xeon).", "r²SCAN optical spectrum in VASP, 4 runs (99 to 104 atoms): 532 to 766 s each on 16 vCPUs (AMD EPYC)."]}